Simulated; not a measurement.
{"formula": "SrMg9Al2", "space_group": "I4_1/amd", "property": "surface energy and work function", "of": {"face": "(1 0 1)", "terminations": ["2 Mg, with Al at 0.40 Å beneath it as cut", "Sr, with 2 Mg at 0.71 Å beneath it as cut"]}, "method": {"name": "r²SCAN on a slab", "program": "dft", "known_error": "In our r²SCAN tests, work functions were 0.2 eV too low on average and up to 0.7 (37 faces of 16 crystals), and five elements' mean surface energies within 21% of measurement; compounds' are untested."}, "notes": ["The surface stress is rough: in our test on one face of a metal, it went from 0.8 to 1.9 N/m with the mesh and the thickness.", "The slab's two sides differ, so its energy and stress are their means, and any pair of numbers is in the order of the terminations.", "The slab is bare and stoichiometric. A learned potential (PET-OMat) chose its cut and starting positions, from which r²SCAN relaxed it, with its middle held. A reconstruction may have been missed, and no other thickness was tried."], "values": {"mean_surface_energy_J_per_m2": 0.72, "work_function_eV": [3.6, 3.22], "mean_tensile_surface_stress_averaged_over_directions_N_per_m": 1.1, "outer_atoms_move_out_from_slab_middle_A": [{"Mg": -0.01}, {"Sr": -0.27}]}, "structure": {"origin_choice": 2, "cell": {"a": 12.123, "c": 7.771}, "sites": [["Sr", "4a", 0, 0.75, 0.125], ["Mg", "4b", 0, 0.25, 0.375], ["Mg", "32i", 0.1233, 0.049, 0.1848], ["Al", "8d", 0, 0, 0.5]], "relaxed_in": "r²SCAN", "starting_structure": "a calculated one from the Alexandria database", "slab": {"atoms": 48, "thickness_A": 13.1, "surface_cell": {"a": 9.41, "b": 9.41, "gamma": 80.2}}}, "ground_state": {"method": "r²SCAN", "program": "dft", "energy_above_hull_meV_per_atom": 18, "magnetic_order": "none"}, "notes_on_the_results": {"notes": ["The cut breaks 18.3 Mg–Mg (2.99 to 3.24 Å), 16.0 Sr–Mg (3.74 to 3.95 Å) and 5.7 Mg–Al (2.93 to 3.18 Å) bonds per nm², for the two new faces together.", "Another cut of this face gives 0.73 J/m², as the mean of its two sides.", "Another cut of this face gives 0.8 J/m²."]}, "run_times": {"this_property": ["The learned potential PET-OMat, first guess at the structure, which DFT may not use (24 atoms): 11 s on 4 vCPUs (AMD EPYC).", "The learned potential PET-OMat, screening and relaxations of candidate slabs, 3 runs (at most 112 atoms): from 2.1 min (1 face) to 7.7 min (13 faces) on 16 vCPUs (AMD EPYC), summing to 12 min.", "r²SCAN relaxation in a fixed cell, 7 runs (cell with vacuum): from 58 s (48 atoms, 16 k-points, 4 steps) to 5.2 min (96 atoms, 15 k-points, 5 steps) on 16 vCPUs (Intel Xeon), summing to 17 min.", "r²SCAN single point, 12 runs: from 48 s (24 atoms, 385 k-points) to 5.4 min (96 atoms, 28 k-points, cell with vacuum) on 16 vCPUs, summing to 29 min.", "Together these used 15 vCPU-hours.", "These runs were for 7 cuts of its faces together."]}}